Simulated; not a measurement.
{"formula": "Na3Sr2TaS6", "space_group": "C2/m", "property": "orbital make-up of the electronic states", "method": {"name": "r²SCAN, with Löwdin's projections of the states", "program": "our DFT code", "known_error": "In our tests on 61 crystals, our DFT code and VASP agreed within 0.05 eV on a centre and 1 point on a share nine times in ten, but another choice of orbitals often changes a share by 10 to 60% of itself, and typically moves a centre by 0.1 eV, or by 0.3 for an early metal's d and 0.7 for a metal's p."}, "notes": ["Our DFT code projects the states on free atoms' orbitals, made orthogonal by Löwdin's method, and our own script averages over energy, so counts and shares are approximate.", "A shell's centre is the mean energy of the middle 80% of its filled states, over all its element's atoms, and its marks are the means around their 10% and 90% points. Its count includes its share of the bonds, so a formally empty shell has one too.", "Energies are from the valence-band top, and states are counted down to −17 eV. A shell may have gaps between its marks, so its centre is a mean and needn't be a level. Weight in a distant band can pull a mark far out, and the centre too.", "The shares of the highest filled and the lowest empty state are means over any states that are degenerate with them. Those within 0.3 eV can differ, since a flatter band nearby can outweigh that state.", "The rest of the states lies in shells that aren't named, such as most elements' outer s, or in no orbital, as between the atoms. Most metals' empty p shells aren't projected on, so their neighbours' counts and shares take in part of that weight.", "The empty d shell of Sr is projected on for the shares, and not for the counts.", "The d shell of Sr is wide enough to take in part of the neighbours' states, so its weight in the filled states can be too high.", "These states are calculated without spin–orbit coupling, which would split Ta 5d.", "The remaining notes are on the crystal's structure and ground state.", "The gap in r²SCAN is typically 20 to 30% too narrow, by our tests."], "values": {"filled_shells": {"Ta 5d": {"electrons_per_atom": 3.4, "centre_eV": null, "lower_mark_eV": null, "upper_mark_eV": -2.2}, "S 3p": {"electrons_per_atom": 5.1, "centre_eV": -1.52, "lower_mark_eV": -3.0, "upper_mark_eV": -0.3}}, "shares_within_0.3_eV_of_the_valence_band_top_percent": {"S 3p": 95, "Sr 4d": 2, "Ta 5d": 1, "the rest": 2}, "shares_within_0.3_eV_of_the_conduction_band_bottom_percent": {"Ta 5d": 68, "S 3p": 17, "Sr 4d": 5, "the rest": 11}, "shares_of_the_highest_filled_state_percent": {"S 3p": 98, "the rest": 1}, "shares_of_the_lowest_empty_state_percent": {"Ta 5d": 69, "S 3p": 11, "Sr 4d": 7, "the rest": 13}}, "structure": {"cell": {"a": 7.056, "b": 12.246, "c": 6.946, "beta": 110.09}, "sites": [["Na", "2a", 0, 0, 0], ["Na", "4g", 0, 0.3381, 0], ["Sr", "4h", 0, 0.1674, 0.5], ["Ta", "2d", 0, 0.5, 0.5], ["S", "4i", 0.2879, 0, 0.719], ["S", "8j", 0.219, 0.3568, 0.7282]], "relaxed_in": "r²SCAN", "starting_structure": "a calculated one from the Alexandria database"}, "ground_state": {"method": "r²SCAN", "program": "our DFT code", "energy_above_hull_meV_per_atom": 47, "magnetic_order": "none"}, "notes_on_the_results": {"notes": ["Part of Ta 5d lies far down, among the s bands, which pull its lower mark down to −9.2 eV, and can pull its centre too, which comes out at −3.16 eV, so neither is given as a value."]}, "run_times": {"this_property": ["Our DFT code, r²SCAN single point with density of states, 2 runs (12 atoms, 100 k-points, 900-point k-mesh for the density of states): 34 to 35 s each on 16 vCPUs (Intel Xeon).", "Of these, the runs added for the analysis of the shells (methods run: r²SCAN) used 9.3 vCPU-minutes.", "Of these, the runs added for the analysis of the band edges (methods run: r²SCAN) used 9.1 vCPU-minutes.", "A calculation may also rest on runs that weren't added for it."]}}